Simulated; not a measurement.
{"formula": "Mn6O7F5", "space_group": "P1", "property": "electric field gradients and quadrupole couplings", "method": {"name": "r²SCAN+U (U = 1.7 eV on Mn)", "program": "dft", "known_error": "In our tests on 74 crystals, none a known magnet or with a U, 83 quadrupole couplings lay typically 10% from the measured ones, but small ones can be far off, and in four salts with nearly degenerate d orbitals Fe's Mössbauer splittings were mostly 1.6 to 3 times too large."}, "notes": ["The gradients are for atoms at rest. Vzz is the tensor's principal value of largest size. A coupling is the size of eQVzz/h, for the isotope's tabulated quadrupole moment Q (Stone, IAEA, INDC(NDS)-0833, 2021). A site's number counts its element's sites in the structure's order.", "The gradients are those of the magnetic state, whose order, uneven filling of the orbitals or slight distortion can give a site a gradient or an asymmetry that the structure's symmetry forbids. Where it makes a site's atoms differ, the largest is given. An NQR line leaves out the hyperfine field of that order, which would split it.", "The remaining notes are on the crystal's structure and ground state.", "In our tests on oxides, the gap in r²SCAN with a U missed measured ones by 0.5 eV on average, and was about as often too wide as too narrow.", "r²SCAN+U can choose the wrong magnetic order, or give one to a crystal that really has none."], "caution": "Some of these results are doubtful; see the notes after them.", "structure": {"cell": {"a": 5.435, "b": 5.471, "c": 7.2, "alpha": 74.59, "beta": 73.06, "gamma": 71.14}, "sites": [["Mn", "1a", 0, 0, 0], ["Mn", "1a", -0.0011, 0.9429, 0.5059], ["Mn", "1a", 0.2931, 0.2931, 0.6657], ["Mn", "1a", 0.368, 0.3156, 0.1905], ["Mn", "1a", 0.635, 0.672, 0.3372], ["Mn", "1a", 0.6464, 0.6483, 0.8263], ["O", "1a", 0.2173, 0.1765, 0.4795], ["O", "1a", 0.29, 0.6361, 0.5061], ["O", "1a", 0.3427, 0.9559, 0.8321], ["O", "1a", 0.5692, 0.5587, 0.1244], ["O", "1a", 0.6626, 0.0256, 0.1706], ["O", "1a", 0.7545, 0.7377, 0.5407], ["O", "1a", 0.9558, 0.3506, 0.8246], ["F", "1a", 0.0452, 0.6094, 0.177], ["F", "1a", 0.1314, 0.0895, 0.1941], ["F", "1a", 0.4088, 0.4004, 0.8618], ["F", "1a", 0.6804, 0.2488, 0.5128], ["F", "1a", 0.888, 0.8762, 0.8148]], "relaxed_in": "r²SCAN+U (U = 1.7 eV on Mn)", "starting_structure": "a calculated one from the Materials Project"}, "values": {"sites": {"Mn1": {"Vzz_1e21_V_per_m2": 2.9, "asymmetry": 0.18, "Vzz_axis": "at 47° to its shortest bond (to O)", "isotope": "55Mn", "quadrupole_coupling_size_MHz": 23.2, "highest_NQR_line_MHz": 6.91}, "Mn2": {"Vzz_1e21_V_per_m2": 1.46, "asymmetry": 0.8, "Vzz_axis": "at 83° to its shortest bond (to O)", "isotope": "55Mn", "quadrupole_coupling_size_MHz": 11.6, "highest_NQR_line_MHz": 3.18}, "Mn3": {"Vzz_1e21_V_per_m2": 3.99, "asymmetry": 0.41, "Vzz_axis": "at 85° to its shortest bond (to O)", "isotope": "55Mn", "quadrupole_coupling_size_MHz": 31.8, "highest_NQR_line_MHz": 9.25}, "Mn4": {"Vzz_1e21_V_per_m2": -3.85, "asymmetry": 0.21, "Vzz_axis": "towards a neighbouring O", "isotope": "55Mn", "quadrupole_coupling_size_MHz": 30.7, "highest_NQR_line_MHz": 9.13}, "Mn5": {"Vzz_1e21_V_per_m2": -1.76, "asymmetry": 0.3, "Vzz_axis": "at 87° to its shortest bond (to O)", "isotope": "55Mn", "quadrupole_coupling_size_MHz": 14.0, "highest_NQR_line_MHz": 4.14}, "Mn6": {"Vzz_1e21_V_per_m2": -1.76, "asymmetry": 0.78, "Vzz_axis": "towards a neighbouring F", "isotope": "55Mn", "quadrupole_coupling_size_MHz": 14.0, "highest_NQR_line_MHz": 3.85}, "O1": {"Vzz_1e21_V_per_m2": -10.5, "asymmetry": 0.64, "isotope": "17O", "quadrupole_coupling_size_MHz": 6.52, "highest_NQR_line_MHz": 1.83}, "O2": {"Vzz_1e21_V_per_m2": -10.8, "asymmetry": 0.21, "isotope": "17O", "quadrupole_coupling_size_MHz": 6.7, "highest_NQR_line_MHz": 1.99}, "O3": {"Vzz_1e21_V_per_m2": -11.2, "asymmetry": 0.28, "isotope": "17O", "quadrupole_coupling_size_MHz": 6.95, "highest_NQR_line_MHz": 2.05}, "O4": {"Vzz_1e21_V_per_m2": -11.2, "asymmetry": 0.14, "isotope": "17O", "quadrupole_coupling_size_MHz": 6.94, "highest_NQR_line_MHz": 2.07}, "O5": {"Vzz_1e21_V_per_m2": -10.4, "asymmetry": 0.29, "isotope": "17O", "quadrupole_coupling_size_MHz": 6.46, "highest_NQR_line_MHz": 1.91}, "O6": {"Vzz_1e21_V_per_m2": -11.6, "asymmetry": 0.22, "isotope": "17O", "quadrupole_coupling_size_MHz": 7.15, "highest_NQR_line_MHz": 2.12}, "O7": {"Vzz_1e21_V_per_m2": -12.1, "asymmetry": 0.47, "isotope": "17O", "quadrupole_coupling_size_MHz": 7.51, "highest_NQR_line_MHz": 2.17}, "F1": {"Vzz_1e21_V_per_m2": -8.68, "asymmetry": 0.75}, "F2": {"Vzz_1e21_V_per_m2": -7.92, "asymmetry": 0.92}, "F3": {"Vzz_1e21_V_per_m2": 9.82, "asymmetry": 0.71}, "F4": {"Vzz_1e21_V_per_m2": -8.99, "asymmetry": 0.88}, "F5": {"Vzz_1e21_V_per_m2": 8.03, "asymmetry": 0.94}}}, "ground_state": {"method": "r²SCAN+U", "program": "dft", "energy_above_hull_meV_per_atom": 54, "magnetic_order": "ferromagnetic"}, "notes_on_the_results": {"notes": ["By Löwdin's projections, Mn1's d orbitals hold 4.97 electrons, and dxy + dx²−y² − (dxz + dyz)/2 − dz² is +0.11, with z along the axis of Vzz; Mn3's d orbitals hold 4.92 electrons, and dxy + dx²−y² − (dxz + dyz)/2 − dz² is +0.03, with z along the axis of Vzz; Mn4's d orbitals hold 4.97 electrons, and dxy + dx²−y² − (dxz + dyz)/2 − dz² is −0.23, with z along the axis of Vzz. These counts move charge from anions to cations, so they compare only between sites with like neighbours, and to about 0.03 electron. A positive imbalance makes Vzz more positive, but uneven p orbitals, which aren't counted, often outweigh it.", "Where the asymmetry is near 1, Vzz's sign and axis say little.", "The remaining notes are on the crystal's structure and ground state.", "Another structure of this formula, one from the Materials Project in space group Cm, lies 27 meV per atom below the crystal.", "The electrons with a U may settle in several states, and this is the lowest that a search found in this cell."]}, "run_times": {"this_property": ["r²SCAN+U single point with electric field gradients (18 atoms, 224 k-points, spin-polarised): 3.1 min on 16 vCPUs (Intel Xeon).", "r²SCAN+U single point (18 atoms, 224 k-points, spin-polarised): 2.8 min on 16 vCPUs (Intel Xeon).", "Together these used 96 vCPU-minutes."]}}